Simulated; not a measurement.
{"formula": "Ca2V2O7", "space_group": "C2/m", "property": "point defect", "of": {"defect": "La on Ca's site"}, "method": {"name": "r²SCAN supercell at one k-point, searched from several starting structures in PBEsol, relaxed in VASP, given its energies by single points in our DFT code, corrected for its size, and set against HSE06's band edges", "program": "VASP 6.6.1 for the supercells' structures, with our DFT code for their energies, our DFT code for the band edges and the permittivity, and pydefect 0.10.1 for the correction", "known_error": "Twenty donors' levels were 0.15 eV from measured ones on average, but the seven deeper than 0.1 eV were 0.4 off and the worst 1.4; formation energies were 0.5 eV off for Schottky and Frenkel pairs, nearly all in halides, and a like calculation of neutral oxygen vacancies was 0.8 eV off. All those tests but the oxygen vacancies' had VASP's energies for the supercells, and not our DFT code's. The cells weren't relaxed again in our DFT code, which would usually change the energies only slightly. A capture's relaxation and emission peak are more sensitive to that."}, "notes": ["Charges from +1 to −1 were calculated, in a supercell of 66 atoms whose images lie 9.9 Å apart. There, at one mean-value k-point, away from Γ, VASP relaxed ten defect structures with PBEsol, and then, with r²SCAN, the best at each charge that the defect held. A relaxation stops, often at its first step in the second functional, once it is predicted to gain under 4 meV more in the first or 8 meV in the second, and that gain is counted. One that runs out of steps may have up to 50 meV left. The size correction (after Kumagai and Oba) uses a static permittivity of 8.1 to 10.2 by axis.", "Only the nearest neighbours are listed, so longer bonds may be left out. In such a compound of V, HSE06's gap may be too wide as well as too narrow, and the levels' depths err with it. The edges' error also passes into the formation energies of charged states, and of those with a shallow or localised carrier.", "The remaining notes are on the crystal's structure and ground state.", "In our tests on thirteen oxides of pentavalent V, the gap in r²SCAN was from 13% narrower than the measured one to 30% wider, and more often wider."], "caution": "Some of these results are doubtful; see the notes after them.", "structure": {"cell": {"a": 7.221, "b": 9.262, "c": 4.951, "beta": 102.31}, "sites": [["Ca", "4g", 0, 0.3054, 0], ["V", "4i", 0.225, 0, 0.4105], ["O", "2c", 0, 0, 0.5], ["O", "4i", 0.3864, 0, 0.7123], ["O", "8j", 0.2408, 0.1503, 0.2227]], "relaxed_in": "r²SCAN", "starting_structure": "a calculated one from the Alexandria database"}, "values": {"host_band_gap_eV": 4.78, "stable_charges": [1, 0], "further_charges_may_be_stable": true, "transition_levels": [{"charges": "+1/0", "above_valence_band_eV": 3.65, "below_conduction_band_eV": 1.13, "kind": "electron localised at the defect"}], "formation_energy_with_fermi_level_at_valence_band_top_eV": {"+1": -2.92, "0": 0.73}, "formation_energy_with_fermi_level_in_mid_gap_eV": -0.53, "growth_for_these_energies": {"favours_the_defect": "most", "chemical_potentials_from_elements_at_0_K_eV": {"La": -5.53, "Ca": -3.88}, "in_equilibrium_with": ["solid CaVO₃ from the Materials Project", "solid LaVO₄ from the Materials Project"]}, "unpaired_electrons": {"+1": 0, "0": 1}, "capture_of_a_carrier": {"charge_before": 0, "captures": "hole", "zero_phonon_line_eV": 3.65, "relaxation_energy_eV": 0.89, "mean_phonon_energy_meV": 91, "huang_rhys_factor": 9.7, "classical_barrier_to_nonradiative_capture_eV": 2.15, "emission_peak_if_radiative_eV": 2.76, "emission_width_at_300_K_eV": 0.69}}, "ground_state": {"method": "r²SCAN", "program": "our DFT code", "energy_above_hull_meV_per_atom": 0, "magnetic_order": "none"}, "notes_on_the_results": {"notes": ["Aligned by the mean electrostatic potential, HSE06's valence-band top lies 0.68 eV below r²SCAN's, and its conduction-band bottom 0.53 eV above r²SCAN's, whose gap is 3.57 eV with the supercell's settings. Unless it is said below, a deep level stays put while those edges move, so its depth changes by that edge's shift.", "The formation energies and levels are from single points in our DFT code with r²SCAN, at the same k-point, on the structures that VASP relaxed: the perfect cell's and the defect's at a charge of +1, and also as the trapped electron distorts it. The elements' energies are our DFT code's too, as the chemical potentials are. The structures, the spins, the orbitals that decide which states count and the relaxation that follows a capture are VASP's. So are r²SCAN's own gap and band edges above, and the energy by which the perfect crystal traps a carrier, which therefore compares only roughly with the energies here.", "At the level (+1/0) the electron is localised on a single V (one with 4 O neighbours). Its energy is taken from the orbital that it fills, in the distorted cell with that orbital empty, since r²SCAN would spread it out, and moves with the conduction-band bottom from r²SCAN to HSE06. It isn't known whether the defect can turn negative, since no starting structure put a second electron into the first one's distortion.", "At a charge of +1, it has 6 O at 2.36 to 2.43 Å, where Ca had 6 O at 2.34 to 2.40 Å. At a charge of 0 the defect has the localised electron. 73% of its orbital is on one V, with 7% on one O nearby. The V's 4 bonds to O, of 1.69 to 1.77 Å, lengthen by between 0.03 and 0.09 Å.", "At a charge of 0 the defect can capture a hole from the valence-band top, which frees 3.65 eV. The atoms then move, by 2.6 amu^½ Å in mass-weighted distance, and give 0.89 eV to phonons, so the emission peaks at 2.76 eV. Of that relaxation, 0.31 eV is the correction for the cell's size, mostly for the ions' polarisation beyond it. The motion and its forces are only those within the cell. By the forces that set off that motion, the phonons' mean energy is 91 meV, and so the Huang–Rhys factor is 9.7. That makes the band 0.67 eV wide at half its height in the cold, and 0.69 eV at 300 K. The two states' parabolas cross 2.2 eV up, which is the classical barrier to capture without light. Any error in HSE06's gap passes into these energies. Stiff modes rule the phonons' mean energy, so the Huang–Rhys factor is a lower bound. The hole is taken from its band's edge, though by this method it first traps itself in this crystal, by 0.69 eV, which would lower the zero-phonon line by as much. In our tests in GaN, this method's emission peaks were 0.15 to 0.9 eV too low.", "Where La has a partly filled d or f shell, its levels are less sure, since r²SCAN misplaces such a shell. At a charge of −1 the extra electrons spread widely from each of the search's usual starting structures that settled in PBEsol, whose conduction band lies too low. So four distorted starting structures were relaxed again at a k-point where that band lies 0.09 eV higher. None gave a settled structure with those electrons localised in the gap. A DX centre isn't ruled out.", "By this method an electron also traps itself in the perfect crystal, by 0.57 eV, so no more than the rest of its depth binds it to the defect.", "O₂ is taken as no richer than at 1000 K and 1 bar, and all else is at 0 K. With the Fermi level less than 2.92 eV above the valence-band top its energy is below zero, so it would form until it had pushed the Fermi level back."]}, "run_times": {"this_property": ["Our DFT code, r²SCAN single point (11 atoms, 60 k-points): 8 s on 4 vCPUs (AMD EPYC).", "Our DFT code, HSE06 single point with band energies (11 atoms, 36 k-points, bands at 4 k-points): 43 s on 16 vCPUs (AMD EPYC).", "Our DFT code, r²SCAN single point with band energies (11 atoms, 135 k-points, bands at 4 k-points): 10 s on 4 vCPUs (AMD EPYC).", "Our DFT code, r²SCAN DFPT Γ-point phonons, permittivity and Born charges with their ground state (11 atoms, 60 k-points, further k-points of its own for the field's response): 19 s on 16 vCPUs (AMD EPYC).", "pydefect, finite-size charge corrections, 18 runs: 2 to 4 s each on 4 vCPUs (Intel Xeon), summing to 48 s.", "Our DFT code, r²SCAN single point, 3 runs (66 atoms, 1 k-point): from 16 s to 42 s (charged cell) on 4 vCPUs (Intel Xeon), summing to 94 s.", "Our DFT code, r²SCAN single point with band energies (11 atoms, 135 k-points, bands at 16 k-points): 15 s on 4 vCPUs (Intel Xeon).", "Its runs, timed or not, include those on the perfect crystal, and any on an element, but not those behind its hull of competing phases."]}}